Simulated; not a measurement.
{"formula": "Cs3CrF6", "space_group": "C2/m", "property": "magnetocrystalline anisotropy and orbital moments", "method": {"name": "r²SCAN with spin–orbit coupling, in the projected form, by second variation", "program": "dft", "known_error": "On insulators with first-row d³ or high-spin d⁵ ions in our tests, it missed the measured anisotropy by up to 0.35 meV per magnetic atom. On eight of those in the DFT code, second variation missed by up to 0.13 meV, which was half of that crystal's measured value, and gave the wrong sign for one with a tiny anisotropy. r²SCAN has no unique form for spins that can tilt. On 60 random magnets with small cells, in the DFT code but with older PAW data and coarser k-meshes, the spin–orbit part in its multicollinear form, which we trust less, differed from the projected form's by a median of 21%, and had the other sign for 6. In the projected form, second variation came within 10% of self-consistent runs for 56 of the 58 of those that had both."}, "notes": ["These values belong to the calculated collinear order, which may well not be the real one, and another order would have others.", "The anisotropy is for 0 K, and includes the dipolar energy. We haven't tested the orbital moments against measurements.", "The remaining notes are on the crystal's structure and ground state.", "In our tests on five chlorides and bromides, the gap in r²SCAN with a U was up to 1.5 eV too narrow. We have tested no fluoride, whose gap may be several eV too narrow.", "r²SCAN+U can choose the wrong magnetic order, or give one to a crystal that really has none."], "caution": "Some of these results are doubtful; see the notes after them.", "values": {"anisotropy_constant_MJ_per_m3": 0.0007, "anisotropy_energy_meV_per_magnetic_atom": 0.001, "easy_axis": "[1 −0.02 0.28]", "hard_axis": "[0.26 0 1]", "direction_is_clear_of_the_known_error": false, "spin_magnetisation_T": 0.17, "orbital_moments_μB": {"spins along [1 −0.02 0.28]": {"Cr": -0.025}, "spins along [0.01 1 0]": {"Cr": -0.025}}}, "structure": {"cell": {"a": 11.384, "b": 6.527, "c": 6.792, "beta": 124.42}, "sites": [["Cs", "2a", 0, 0, 0], ["Cs", "4i", 0.2438, 0, 0.7393], ["Cr", "2d", 0, 0.5, 0.5], ["F", "4i", 0.302, 0, 0.2398], ["F", "8j", 0.0368, 0.2919, 0.3411]], "relaxed_in": "r²SCAN+U (U = 1 eV on Cr)", "starting_structure": "a calculated one from the Open Quantum Materials Database"}, "ground_state": {"method": "r²SCAN+U", "program": "dft", "energy_above_hull_meV_per_atom": 0, "magnetic_order": "ferromagnetic", "kind_of_order_is_decided_in_this_method": false}, "notes_on_the_results": {"notes": ["Spin–orbit coupling is added to the collinear state by second variation. In r²SCAN the spin moments within atomic spheres are Cr 2.40 μB. This calculation leaves out the U, so its moments and gap differ from the ground state's. Without spin–orbit coupling, and on a rough k-mesh, the gap is about 3.8 eV.", "The easiest direction comes out as [1 −0.02 0.28]. Spins along [0.01 1 0] cost 0.0010 meV per magnetic atom more, and along [0.26 0 1], the hardest, 0.0034. The barrier between the first two is K = 0.0007 MJ/m³. K is less than semilocal functionals usually miss by in an insulator, so which direction is easier isn't settled.", "In meV per magnetic atom, the energy along [0.01 1 0] less that along [1 −0.02 0.28] is made of +0.0011 from spin–orbit coupling in second variation and −0.0001 from the dipolar fields between the atoms (without a sample's shape). Half the change in each element's spin–orbit energy is Cs +0.0006, Cr +0.0005, F −0.0001. That splits what two elements cause together equally between them, and would add up to the first part if second order were exact.", "Orbital moments are means over a site's atoms, projected on orthogonalised (Löwdin) atomic orbitals, in second variation, and positive where parallel to the atom's spin.", "The anisotropy field 2|K|/M would be 0.0111 T and the hardness 0.18, but no field, magnetic hardness or energy product is given as a value, since K's sign isn't settled.", "The dipolar part is summed over the spin density of the run without spin–orbit coupling. It leaves out each atom's field on itself, taking an atom to be all the points that lie nearest to it.", "In its projected form, r²SCAN sees the spin density only along the direction that is being tested, so a tilt of the spins away from that direction has no exchange field.", "The finest k-mesh has 480 points, with a smearing of 0.05 eV. The directions are compared by their free energies at that smearing. The PAW data and the cutoff, of 627 eV, are the defaults of the DFT code.", "The remaining notes are on the crystal's structure and ground state.", "The crystal's relaxation began in space group P-1 with 10 atoms in the primitive cell, and ended within 0.03 Å of the higher symmetry of space group C2/m.", "The magnetic order is undecided, since the lowest states are too close to rank with confidence.", "The gap depends on the order: in r²SCAN+U and on the same k-points, another state, with opposed spins and no net moment, has a gap that is 0.10 eV wider."]}, "run_times": {"this_property": ["r²SCAN single point (10 atoms, 60 k-points, spin-polarised): 44 s on 4 vCPUs (Intel Xeon).", "NumPy and SciPy, dipolar sum over the spin density: 10 s on 4 vCPUs (Intel Xeon).", "r²SCAN single point with force-theorem magnetic anisotropy, continued from the converged state (10 atoms, 60 k-points, 480-point k-mesh for the non-self-consistent bands, spin-polarised): 8.0 min on 4 vCPUs (Intel Xeon).", "Together these used 36 vCPU-minutes."]}}